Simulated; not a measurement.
{"formula": "Zr4GeC2", "space_group": "Cmcm", "property": "optical response and colour of a metal", "method": {"name": "r²SCAN", "program": "dft", "known_error": "In our tests on 21 metals, its reflectance near 633 nm missed the measured one by 4 percentage points in the median, but by 19 to 28 in copper, TiN and AuAl₂, and in an earlier test by 38 in VN."}, "notes": ["The spectrum is that of independent particles, without local fields or spin–orbit coupling. The free electrons' damping isn't calculated, but taken as 0.1 eV. The transitions between bands are smeared by 0.1 eV, and their lifetimes, which would smooth peaks and dips, are left out.", "A reflectance is a flat surface's at normal incidence, and the colour is that of its mirror reflection in daylight. They and ε are means over polarisations. The film is free-standing and has that mean ε, and the sunlight is AM1.5G. The sphere is far smaller than the wavelength, and a value for a range is a mean over photon energy.", "The lowest plasmon is taken as the first energy at which ε₁ rises through zero with an ε₂ under 2, or under 5 if that zero is sharp. The strongest peak of energy loss can lie far higher. Over 8 eV ε₁ often grazes zero, so the plasmon can be many eV wide, and another zero could have counted. Its energy hasn't been tested against measurement."], "structure": {"cell": {"a": 3.461, "b": 11.269, "c": 11.752}, "sites": [["Zr", "4a", 0, 0, 0], ["Zr", "4c", 0, 0.4264, 0.25], ["Zr", "8f", 0, 0.2636, 0.6079], ["Ge", "4c", 0, 0.1084, 0.25], ["C", "8f", 0, 0.3638, 0.0612]], "relaxed_in": "r²SCAN", "starting_structure": "a calculated one from the Alexandria database"}, "values": {"unscreened_plasma_energy_of_free_electrons_eV": 3.22, "least_unscreened_plasma_energy_over_polarisations_eV": 2.7, "polarisation_of_plasmon_and_onset": "along a", "lowest_plasmon_eV": 18.53, "interband_onset_eV": null, "reflectance_percent": {"450 nm": 44, "550 nm": 45, "633 nm": 43, "650 nm": 43}, "permittivity_at_633_nm": {"ε1": 8.0, "ε2": 14}, "interband_ε2": {"0.5 eV": 40, "0.75 eV": 24, "1 eV": 24, "1.25 eV": 22, "1.5 eV": 15, "2 eV": 14, "3 eV": 15, "5 eV": 8.6}, "colour_CIELAB": {"L*": 72, "a*": -1, "b*": 0, "C*": 1}, "sunlight_absorbed_by_an_opaque_piece_percent": 51, "daylight_through_a_10_nm_film_percent": 29, "width_of_hyperbolic_range_eV": 0.0, "absorption_of_a_small_sphere_in_water_um2_per_um3": {"400 to 700 nm": 13, "700 to 1350 nm": 6.7}, "mean_interband_ε2_from_800_to_2500_nm": 24}, "ground_state": {"method": "r²SCAN", "program": "dft", "energy_above_hull_meV_per_atom": 40, "magnetic_order": "none"}, "notes_on_the_results": {"notes": ["The free electrons' plasma energy is 3.22 eV (3.8 along a, 3.0 along b and 2.7 along c). The plasmon is given for light polarised along a, where the crystal conducts best. That polarisation's ε₁ first rises through zero at 0.84 eV, but with an ε₂ of 24 that is too damped to count as a plasmon. The lowest zero that is sharp, or has little loss, is the plasmon at 18.53 eV.", "For light polarised along a, the ε₂ of the transitions between bands is already over 1 at 0.3 eV, the lowest energy that is looked at, so no onset is given. A clear window, in which it stays under 1 just above the plasmon, is looked for only where the plasmon lies under 5 eV.", "At 633 nm, depending on the polarisation, it reflects 46% along a, 41% along b and 42% along c, a contrast of 5 points.", "The absorption of a small sphere of it in water has no strong, clear peak between 0.5 and 5 eV, but rises to 53 μm² per μm³ by 5 eV. The sphere's plasmon needs ε₁ near −3.5 and a small ε₂.", "From 4.56 eV to 5.36 eV, ε₁ is negative for one polarisation and positive for another, and that is the widest of several such stretches. But to count as hyperbolic it has to be larger in size than ε₂ in both, and no such range is 0.05 eV wide. Within that stretch it comes nearest at 5.16 eV, where ε is 1.1 + 7.6i along a, −0.56 + 9.1i along b and 0.89 + 7.8i along c."]}, "run_times": {"this_property": ["r²SCAN single point with independent-particle optics (14 atoms, 324 k-points, 181 bands, k·p interpolation between the k-points): 3.0 min on 4 vCPUs (AMD EPYC)."]}}